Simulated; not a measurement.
{"material": "amorphous Si₅₈Ca₃₄Al₈ oxynitride with 32% N", "family": "silicate glasses and oxynitrides", "design": {"base": "Si", "second": "Al", "second_percent": 8, "third": "Ca", "third_percent": 34, "fourth": null, "fourth_percent": 0, "nitrogen": 32}, "nominal_atomic_percent": {"Al": 3.34, "Ca": 14.19, "N": 18.65, "O": 39.63, "Si": 24.2}, "method": "One cell of this glass, which learned potentials quenched from the melt and DFT then relaxed. One cell's values scatter about the glass's. Springs kept the hot anions from pairing. So fast a quench leaves more disorder than a real glass has, and the composition may really crystallise or unmix. VASP then calculated the cells in r²SCAN+rVV10 at one k-point, without spin. A cell counts as relaxed if no force is over 0.15 eV/Å. A learned potential proposes how the ions follow a strain or a field, and directions in which it slides are pinned. That can leave one cell's modulus a fifth too high. The moduli are Voigt's averages, an upper bound. Neighbours are counted within 1.32 times the cation's usual distance to its three nearest anions, and their means are over the cations. The mean bond length averages each kind of bond's median. The formation energy is from the elements' crystals and molecules, whose runs had their own cutoff and k-meshes, with no correction. The electrons' responses are plain r²SCAN's. The spectrum is of independent electrons on a finer mesh, with the empty bands raised by HSE06's shift. Tauc's line is fitted where α is 30,000 to 200,000 per cm, and no gap is given where it ends well below the cells' lowest transitions. The index is at 633 nm, from ε∞ in a finite field, with that spectrum's dispersion.", "check_against_measurements": {"summary": "Against measurements on dense films and bulk glasses of oxides and oxynitrides, this method's mean error, and its root-mean-square error in a change, were: density 1% low and 5% (45 cases); Young's modulus 18% low and 21% (29 cases); index 1% high and 3% (34 cases); dielectric constant κ 3% low and 37% (76 cases); Tauc gap 13% low and 23% (31 cases, and 1 with no value). Over amorphous materials of all sorts, they were 1% high and 2% for 50 bond lengths, and 1% high and 13% for 53 coordination numbers. No formation energy or thermal conductivity was compared.", "properties": {"density": {"bar": "met", "least_change_taken_as_resolved": "12%"}, "Young's modulus": {"bar": "missed, with an error in a change of 21% (23% among films), against a bar of 11% and 64% for predicting no change", "least_change_taken_as_resolved": "26%"}, "refractive index": {"bar": "missed, with an error in a change of 4.1% among films, against a bar of 3.5% and 19% for predicting no change", "least_change_taken_as_resolved": "7%"}, "dielectric constant κ": {"bar": "missed, with an error in a change of 37% (45% among films), against a bar of 15% and 90% for predicting no change", "least_change_taken_as_resolved": "45%"}, "Tauc gap": {"bar": "missed, with an error in a change of 23%, against a bar of 9% and 39% for predicting no change", "least_change_taken_as_resolved": "26%"}, "mean bond length": {"bar": "missed, with an error in a change of 2.7% among films, against a bar of 2% and 22% for predicting no change", "least_change_taken_as_resolved": "4%"}, "mean coordination number": {"bar": "missed, with an error in a change of 13% (15% among films), against a bar of 10% and 69% for predicting no change", "least_change_taken_as_resolved": "17%"}}}, "atoms_in_the_cell": {"Al": 3, "Ca": 14, "N": 19, "O": 40, "Si": 25}, "density_g_per_cm3": 2.908, "youngs_modulus_gpa": 120.741, "mean_coordination": 4.738, "mean_bond_length_angstrom": 2.003, "formation_energy_ev_per_atom": -2.498, "static_dielectric_constant": 9.233, "refractive_index": 1.77, "tauc_gap_ev": 5.079, "bulk_modulus_gpa": 92.068, "shear_modulus_gpa": 47.112, "electronic_dielectric_constant": 3.063, "hse06_gap_between_levels_at_gamma_ev": 4.269, "failures": [], "structure_from_the_learned_potential": {"cubic_cell_side_angstrom": 10.888, "positions_angstrom": {"Al": [[10.46, 8.996, 0.392], [6.182, 0.444, 0.385], [2.445, 7.478, 10.812]], "Ca": [[7.531, 10.55, 8.562], [4.969, 8.262, 3.655], [3.689, 4.864, 2.523], [6.477, 7.47, 7.379], [6.534, 5.652, 4.148], [0.264, 10.857, 3.454], [1.139, 5.191, 7.812], [8.374, 4.242, 6.062], [4.785, 4.75, 7.212], [8.499, 9.092, 5.315], [0.986, 7.196, 2.77], [6.638, 3.388, 1.214], [7.059, 0.315, 3.586], [1.806, 2.987, 4.463]], "N": [[9.004, 5.003, 3.722], [1.716, 9.771, 7.746], [8.932, 8.043, 0.833], [1.085, 9.244, 5.011], [1.378, 1.077, 5.886], [2.808, 2.783, 10.645], [7.739, 2.328, 4.54], [10.45, 2.433, 3.626], [1.208, 0.605, 9.895], [10.345, 9.261, 9.463], [2.232, 7.195, 6.488], [0.273, 3.536, 10.604], [4.982, 6.76, 5.625], [9.708, 10.275, 1.695], [4.408, 7.32, 10.884], [9.681, 7.985, 3.472], [4.815, 4.622, 0.326], [10.847, 7.708, 7.291], [8.874, 6.761, 9.274]], "O": [[9.394, 1.538, 10.676], [7.744, 10.384, 10.692], [7.457, 1.139, 1.537], [9.044, 3.481, 1.472], [2.917, 2.694, 2.544], [8.228, 6.766, 5.43], [6.171, 10.023, 5.452], [3.116, 4.905, 8.886], [3.113, 9.283, 10.22], [0.122, 6.436, 4.914], [2.934, 4.792, 5.505], [5.268, 9.874, 0.634], [9.768, 4.758, 7.717], [2.798, 0.434, 1.074], [8.46, 3.972, 9.869], [9.262, 0.197, 4.691], [1.877, 5.852, 0.717], [5.021, 1.712, 1.079], [8.376, 8.785, 7.545], [3.843, 0.606, 9.388], [7.304, 9.084, 3.007], [7.138, 6.032, 0.356], [4.749, 3.07, 8.806], [6.085, 3.886, 5.757], [0.46, 4.567, 2.341], [10.021, 5.73, 0.498], [5.166, 1.455, 4.738], [1.764, 7.223, 9.214], [9.902, 2.413, 6.228], [2.966, 6.845, 3.79], [1.169, 8.408, 0.892], [7.119, 5.245, 7.904], [5.684, 3.651, 3.247], [10.353, 0.514, 7.848], [5.451, 6.393, 2.305], [3.579, 10.386, 5.722], [5.369, 0.908, 7.295], [5.674, 8.987, 8.979], [6.338, 1.263, 9.672], [1.011, 2.657, 8.177]], "Si": [[0.438, 10.444, 8.755], [9.898, 3.849, 2.883], [3.858, 3.992, 9.972], [4.819, 8.866, 10.335], [0.266, 1.674, 6.999], [0.736, 7.739, 5.729], [9.503, 3.153, 10.816], [8.547, 5.173, 8.664], [2.732, 10.862, 10.393], [5.471, 6.164, 0.664], [8.752, 8.786, 2.307], [8.708, 0.375, 0.741], [1.614, 8.047, 7.865], [6.148, 2.825, 4.57], [3.42, 1.96, 1.214], [9.307, 1.824, 4.732], [1.327, 2.373, 9.833], [9.595, 8.091, 8.4], [9.41, 6.528, 4.302], [0.538, 4.938, 0.724], [1.929, 10.348, 6.073], [5.03, 1.488, 8.783], [3.347, 6.418, 5.359], [5.036, 0.213, 5.847], [8.666, 6.633, 0.083]]}}, "structure_relaxed_by_dft": {"cubic_cell_side_angstrom": 10.871, "positions_angstrom": {"Al": [[10.451, 8.984, 0.396], [6.176, 0.445, 0.389], [2.451, 7.468, 10.797]], "Ca": [[7.514, 10.551, 8.537], [4.949, 8.251, 3.65], [3.682, 4.868, 2.537], [6.454, 7.47, 7.355], [6.526, 5.645, 4.142], [0.288, 10.827, 3.453], [1.127, 5.181, 7.778], [8.346, 4.231, 6.051], [4.766, 4.75, 7.199], [8.467, 9.075, 5.312], [0.988, 7.176, 2.762], [6.635, 3.382, 1.208], [7.039, 0.314, 3.577], [1.803, 2.983, 4.455]], "N": [[8.983, 4.994, 3.71], [1.705, 9.758, 7.737], [8.917, 8.034, 0.834], [1.104, 9.22, 4.996], [1.367, 1.062, 5.866], [2.801, 2.775, 10.636], [7.721, 2.314, 4.548], [10.434, 2.422, 3.611], [1.198, 0.605, 9.892], [10.334, 9.237, 9.45], [2.23, 7.177, 6.482], [0.275, 3.539, 10.581], [4.977, 6.748, 5.607], [9.698, 10.259, 1.691], [4.406, 7.304, 10.852], [9.667, 7.979, 3.474], [4.811, 4.608, 0.328], [10.83, 7.684, 7.275], [8.867, 6.75, 9.263]], "O": [[9.377, 1.541, 10.643], [7.733, 10.37, 10.669], [7.457, 1.143, 1.536], [9.032, 3.481, 1.464], [2.925, 2.699, 2.554], [8.213, 6.753, 5.426], [6.176, 10.0, 5.459], [3.082, 4.893, 8.873], [3.108, 9.267, 10.213], [0.127, 6.417, 4.896], [2.923, 4.783, 5.491], [5.258, 9.86, 0.641], [9.747, 4.742, 7.695], [2.781, 0.436, 1.087], [8.439, 3.972, 9.847], [9.251, 0.184, 4.665], [1.896, 5.847, 0.729], [5.019, 1.707, 1.09], [8.358, 8.776, 7.538], [3.831, 0.603, 9.371], [7.289, 9.07, 3.007], [7.136, 6.008, 0.364], [4.728, 3.073, 8.787], [6.063, 3.881, 5.751], [0.468, 4.56, 2.341], [10.023, 5.733, 0.504], [5.156, 1.444, 4.733], [1.761, 7.21, 9.207], [9.889, 2.413, 6.207], [2.958, 6.841, 3.783], [1.173, 8.397, 0.895], [7.097, 5.245, 7.887], [5.679, 3.648, 3.238], [10.328, 0.513, 7.833], [5.443, 6.392, 2.301], [3.578, 10.366, 5.717], [5.373, 0.907, 7.29], [5.669, 8.989, 8.961], [6.327, 1.274, 9.667], [1.007, 2.645, 8.163]], "Si": [[0.433, 10.427, 8.746], [9.886, 3.842, 2.876], [3.84, 3.99, 9.961], [4.812, 8.853, 10.319], [0.263, 1.668, 6.981], [0.739, 7.72, 5.716], [9.49, 3.156, 10.79], [8.528, 5.17, 8.645], [2.722, 10.846, 10.384], [5.463, 6.152, 0.659], [8.739, 8.775, 2.306], [8.703, 0.376, 0.734], [1.611, 8.034, 7.859], [6.132, 2.817, 4.564], [3.417, 1.961, 1.219], [9.291, 1.815, 4.713], [1.325, 2.368, 9.819], [9.581, 8.077, 8.383], [9.397, 6.516, 4.294], [0.554, 4.934, 0.723], [1.927, 10.323, 6.066], [5.018, 1.493, 8.775], [3.341, 6.411, 5.353], [5.032, 0.205, 5.847], [8.659, 6.623, 0.089]]}}, "run_times": ["melt and quench on the learned potential PET-MAD-S 1.6 (with VASP's single points, to correct its pressure), 6 runs (98 to 103 atoms): 6,938 to 8,764 s each on 4 vCPUs (AMD EPYC).", "r²SCAN+rVV10 relaxation in VASP, 6 runs (98 to 103 atoms): 293 to 1,116 s each on 16 vCPUs (AMD EPYC).", "r²SCAN response to a field in VASP, 4 runs (98 to 103 atoms): 899 to 1,632 s each on 16 vCPUs (AMD EPYC, Intel Xeon).", "r²SCAN+rVV10 force constants in VASP, 4 runs (98 to 103 atoms): 409 to 888 s each on 16 vCPUs (AMD EPYC, Intel Xeon).", "r²SCAN+rVV10 elastic constants in VASP, 6 runs (98 to 103 atoms): 681 to 1,642 s each on 16 vCPUs (AMD EPYC, Intel Xeon).", "HSE06 levels in VASP, 4 runs (98 to 103 atoms): 113 to 228 s each on 16 vCPUs (AMD EPYC, Intel Xeon).", "r²SCAN optical spectrum in VASP, 4 runs (98 to 103 atoms): 574 to 938 s each on 16 vCPUs (AMD EPYC, Intel Xeon)."]}